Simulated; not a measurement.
{"formula": "Ba3CaSi2", "space_group": "Ibam", "property": "point defect", "of": {"defect": "Ho on Ca's site"}, "method": {"name": "HSE06 supercell at one k-point, with the atoms held where r²SCAN left them after a search in PBEsol, and corrected for its size, with the 4f electrons of Ho held in the core, as many as Ho³⁺ has", "program": "VASP 6.6.1, with our DFT code for the band gap and the permittivities, and pydefect 0.10.1 for the correction", "known_error": "This sort of defect wasn't checked systematically, but donors' levels deeper than 0.1 eV were 0.3 eV from measured ones on average, and anion vacancies' 0.5 eV; any level at which the 4f shell of Ho gains or loses an electron is missing, and so is any charge that needs one."}, "notes": ["Only the nearest neighbours are listed, so longer bonds may be left out.", "A shallow level's depth isn't the hybrid's own, since the model takes its mass and permittivity from the study in r²SCAN."], "caution": "Some of these results are doubtful; see the notes after them.", "values": {"host_band_gap_eV": 0.34, "stable_charges": [1, 0], "further_charges_may_be_stable": true, "transition_levels": [{"charges": "+1/0", "above_valence_band_eV": 0.34, "below_conduction_band_eV": 0.0, "kind": "shallow donor"}]}, "structure": {"cell": {"a": 7.693, "b": 16.066, "c": 7.276}, "sites": [["Ba", "4a", 0, 0, 0.25], ["Ba", "8j", 0.204, 0.313, 0], ["Ca", "4b", 0.5, 0, 0.25], ["Si", "8j", 0.2225, 0.6131, 0]], "relaxed_in": "r²SCAN", "starting_structure": "a calculated one from the Alexandria database"}, "ground_state": {"method": "r²SCAN", "program": "our DFT code", "energy_above_hull_meV_per_atom": 44, "magnetic_order": "none"}, "notes_on_the_results": {"notes": ["Charges from +1 to −1 were calculated, in a supercell of 48 atoms whose images lie 10.6 Å apart. There, at one mean-value k-point, away from Γ, VASP relaxed eleven defect structures with PBEsol, and then, with r²SCAN, the best at each charge that the defect held. A relaxation stops, often at its first step in the second functional, once it is predicted to gain under 4 meV more in the first or 8 meV in the second, and that gain is counted. One that runs out of steps may have up to 50 meV left. The size correction (after Kumagai and Oba) uses a static permittivity of 21 to 63 by axis, from our DFT code's perturbation theory with r²SCAN. That functional gives this crystal a direct gap of only 0.15 eV, so the permittivity is a rough one, from a coarse k-mesh that avoids the points of high symmetry.", "VASP then ran HSE06 on two of the defect's structures and on the perfect cell, with the atoms held. Those are the states that were stable in r²SCAN or might become so, and the hybrid hasn't tested any other charge. The valence-band top is the perfect cell's highest level, moved by r²SCAN's step from its k-point to the true top, and the gap of 0.3 eV is HSE06's by our DFT code.", "As the Fermi level rises through the gap, the defect's charge goes from +1 to 0. (+1/0) is shallow: no deeper state of its electron was found, and a hydrogen-like model with a calculated band mass of 0.19 free-electron masses binds it by under 0.01 eV. No negative state was found to be stable in the gap.", "Counting from the valence-band top, the study from r²SCAN's energies, in the same gap, has (+1/0) shallow, under 0.01 eV from the conduction-band bottom by a hydrogen-like model.", "At a charge of +1, it has 4 Si at 2.95 Å and 2 Ca at 3.65 Å, where Ca had 4 Si at 3.09 Å and 2 Ca at 3.64 Å.", "The 4f electrons of Ho are held in the core, so any band edge, level or trapping that they would bring is left out. At a charge of −1 the extra electrons spread widely from each of the search's usual starting structures that settled in PBEsol, whose conduction band lies too low. So four distorted starting structures were relaxed again at a k-point where that band lies 0.16 eV higher. None gave a settled structure with those electrons localised in the gap. A DX centre isn't ruled out.", "The remaining notes are on the crystal's structure and ground state.", "In r²SCAN, a gap as narrow as this crystal's is often half the real one, or less."]}, "run_times": {"this_property": ["Our DFT code, r²SCAN single point, 2 runs (12 atoms): 5 s (24 k-points) and 9 s (96 k-points) on 4 vCPUs (AMD EPYC).", "Our DFT code, HSE06 single point with band energies, 3 runs (12 atoms, 32 k-points): from 2.4 min to 3.3 min (both of those: bands at 4 k-points) on 16 vCPUs, summing to 8.3 min.", "Our DFT code, r²SCAN single point with band energies (12 atoms, 48 k-points, bands at 4 k-points): 17 s on 4 vCPUs (Intel Xeon).", "Our DFT code, r²SCAN DFPT permittivity and Born charges with their ground state (12 atoms, 16 k-points): 2.3 min on 16 vCPUs (AMD EPYC).", "Our DFT code, r²SCAN DFPT Γ-point phonons with their ground state (12 atoms, 16 k-points): 9.3 min on 16 vCPUs (Intel Xeon).", "pydefect, finite-size charge corrections, 12 runs: 2 to 3 s each on 4 vCPUs (AMD EPYC), summing to 26 s.", "Its runs, timed or not, include those on the perfect crystal, and the semilocal search for the defect's structures."]}}